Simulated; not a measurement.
{"formula": "FeNi4Pt3", "space_group": "Immm", "property": "orbital make-up of the electronic states", "method": {"name": "r²SCAN, with Löwdin's projections of the states", "program": "our DFT code", "known_error": "In our tests on 61 crystals, our DFT code and VASP agreed within 0.05 eV on a centre and 1 point on a share nine times in ten, but another choice of orbitals often changes a share by 10 to 60% of itself, and typically moves a centre by 0.1 eV, or by 0.3 for an early metal's d and 0.7 for a metal's p."}, "notes": ["Our DFT code projects the states on free atoms' orbitals, made orthogonal by Löwdin's method, and our own script averages over energy, so counts and shares are approximate.", "A shell's centre is the mean energy of the middle 80% of its filled states, over all its element's atoms, and its marks are the means around their 10% and 90% points. Its count includes its share of the bonds, so a formally empty shell has one too.", "Energies are from the Fermi level, and states are counted down to −12 eV. A shell may have gaps between its marks, so its centre is a mean and needn't be a level. Weight in a distant band can pull a mark far out, and the centre too.", "Densities of states are of both spins, and are converged to about 5%, except beside narrow peaks and in dips. Those at the Fermi level are averaged over about 0.1 eV, so beside a steep edge they take in its tail.", "The rest of the states lies in shells that aren't named, such as most elements' outer s, or in no orbital, as between the atoms. Most metals' empty p shells aren't projected on, so their neighbours' counts and shares take in part of that weight.", "These states are calculated without spin–orbit coupling, which would split Pt 5d.", "The remaining notes are on the crystal's structure and ground state.", "r²SCAN puts the magnetic metals Cr, Fe and Co too low in energy beside many of their compounds, so one that has been made can seem unstable, most of all where that element is among its competing phases.", "r²SCAN can give a metal moments that are too large, or that the real one lacks, and can choose the wrong order."], "values": {"filled_shells": {"Fe 3d": {"electrons_per_atom": 6.4, "centre_eV": -3.94, "lower_mark_eV": -6.1, "upper_mark_eV": -1.3}, "Ni 3d": {"electrons_per_atom": 8.8, "centre_eV": -2.15, "lower_mark_eV": -4.4, "upper_mark_eV": -0.7}, "Pt 5d": {"electrons_per_atom": 9.0, "centre_eV": -3.96, "lower_mark_eV": -6.2, "upper_mark_eV": -1.2}}, "states_at_the_fermi_level_per_eV_per_atom": 0.82, "mean_states_per_eV_per_atom_in_ranges_from_the_fermi_level": {"−1.5 to 0 eV": 1.41, "−0.3 to 0 eV": 0.77, "0 to 0.3 eV": 0.87, "0 to 1.5 eV": 0.79}, "shares_at_the_fermi_level_percent": {"Ni 3d": 68, "Pt 5d": 15, "Fe 3d": 8, "the rest": 9}, "states_at_the_fermi_level_per_eV_per_atom_of_its_element": {"Fe 3d": 0.5, "Ni 3d": 1.11, "Pt 5d": 0.33}}, "structure": {"cell": {"a": 3.629, "b": 3.774, "c": 14.84}, "sites": [["Fe", "2a", 0, 0, 0], ["Ni", "4i", 0, 0, 0.2527], ["Ni", "4j", 0.5, 0, 0.3704], ["Pt", "2c", 0.5, 0.5, 0], ["Pt", "4j", 0.5, 0, 0.1309]], "relaxed_in": "r²SCAN", "starting_structure": "a calculated one from the Alexandria database"}, "ground_state": {"method": "r²SCAN", "program": "our DFT code", "energy_above_hull_meV_per_atom": 17, "magnetic_order": "ferromagnetic"}, "notes_on_the_results": {"notes": ["Within 1.5 eV of the Fermi level the density of states, per eV and atom and averaged over about 0.1 eV, is highest (2.25) at the lower end of that range. Within 1.5 eV of the Fermi level it is lowest (0.37) at the upper end of that range."]}, "run_times": {"this_property": ["Our DFT code, r²SCAN single point with density of states (8 atoms, 10×10×10 k-mesh, 19×19×19 k-mesh for the density of states, spin-polarised): 1.9 min on 16 vCPUs (AMD EPYC)."]}}